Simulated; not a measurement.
{"formula": "Sc8C4N", "space_group": "R-3m", "property": "relaxed structure and formation energy", "method": {"name": "r²SCAN", "program": "dft", "known_error": "On alloys and other crystals with few anions or none in our tests, it missed measured formation enthalpies by 0.05 eV per atom and volumes by 1.5% on average. Its competing phases and elements may have used any of our builds. Put on one zero, their energies agreed within 0.13 meV per atom in nine of ten, but about one magnetic run in fifty ended in another state."}, "notes": ["A learned potential took the relaxation's first steps, and DFT finished it. No distortion of lower symmetry was looked for, except any that an order of spins or orbitals brings, so the crystal may be unstable against one.", "The hull is built from a list of measured and predicted phases of these elements, in the same method. Most of those were relaxed by a learned potential and then loosely by DFT, which in a few left the potential's cell as it was.", "In our tests the cohesive energies of 22 transition metals missed by 0.4 eV per atom on average, and a compound carries its elements' errors in proportion.", "The states at the Fermi level are averaged over about 0.1 eV.", "A label such as Sc1 counts that element's sites, in the structure's order.", "The formation energy is relative to hcp Sc (ferromagnetic in r²SCAN, unlike the real metal; the moments lower that metal by about 40 meV per Sc atom), graphite and N₂ molecules.", "Our list of phases has no other structure of this formula, so none was compared.", "r²SCAN can give a metal moments that are too large, or that the real one lacks, and can choose the wrong order."], "caution": "Some of these results are doubtful; see the notes after them.", "structure": {"cell": {"a": 6.624, "c": 16.251}, "sites": [["Sc", "6c", 0, 0, 0.2607], ["Sc", "18h", 0.1608, 0.8392, 0.589], ["C", "3a", 0, 0, 0], ["C", "9e", 0.5, 0, 0], ["N", "3b", 0, 0, 0.5]], "relaxed_in": "r²SCAN", "before_relaxation": {"source": "a calculated one from the Alexandria database", "space_group": "R-3m", "cell": {"a": 6.638, "c": 16.261}, "sites": [["Sc", "6c", 0, 0, 0.2599], ["Sc", "18h", 0.1606, 0.8394, 0.5889], ["C", "3a", 0, 0, 0], ["C", "9e", 0.5, 0, 0], ["N", "3b", 0, 0, 0.5]]}}, "values": {"formation_energy_eV_per_atom": -0.806, "energy_above_hull_meV_per_atom": 36, "cohesive_energy_eV_per_atom": 6.0, "band_gap_eV": 0.0, "states_at_fermi_level_per_eV_per_atom": 0.21, "unenhanced_sommerfeld_coefficient_mJ_per_K2_per_mol_of_atoms": 0.49, "density_g_per_cm3": 3.4, "volume_Å3_per_atom": 15.83, "magnetic_order": "ferromagnetic", "kind_of_order_is_decided_in_this_method": false, "net_moment_μB_per_formula_unit": 1.09, "dimensions_of_bonding": 3, "is_polar": false, "nearest_neighbours_Å": {"Sc–C": 2.25, "Sc–N": 2.34}, "neighbours": {"Sc1": "3 C at 2.25 Å and 12 Sc (3 at 3.06, 6 at 3.31 and 3 at 3.57 Å)", "Sc2": "3 C (2 at 2.26 and 1 at 2.35 Å), 1 N at 2.34 Å and 12 Sc at 3.06 to 3.57 Å", "C1": "6 Sc at 2.35 Å", "C2": "6 Sc (2 at 2.25 and 4 at 2.26 Å)", "N": "6 Sc at 2.34 Å"}, "lowest_mixture_of_other_formulas": [{"formula": "Sc2C", "space_group": "R-3m", "share_of_atoms": 0.577, "formation_energy_eV_per_atom": -0.579, "structure_is_by_analogy": true}, {"formula": "Sc4C3", "space_group": "I-43d", "share_of_atoms": 0.269, "formation_energy_eV_per_atom": -0.641, "structure_is_from": "the Materials Project"}, {"formula": "ScN", "space_group": "Fm-3m", "share_of_atoms": 0.154, "formation_energy_eV_per_atom": -2.18, "structure_is_from": "the Materials Project"}], "energy_above_that_mixture_meV_per_atom": 36}, "notes_on_the_results": {"notes": ["A rougher run with slight opposed spins ended close enough in energy to parallel spins that those may not be the lowest, so the kind of order isn't decided.", "Through its 3 C, Sc1 shares edges with 3 Sc, and corners with 9 Sc (Sc–C–Sc 95 to 180°). Through its 3 C and 1 N, Sc2 shares edges with 5 Sc, and corners with 10 Sc (Sc–C/N–Sc 94 to 180°).", "The relaxed crystal is itself among the listed phases, one from Alexandria.", "It has no gap, as the valence and conduction bands overlap, by at least 0.24 eV."]}, "run_times": {"relaxation_and_ground_state": ["The learned potential PET-MAD, first guess at the structure, which DFT may not use (13 atoms): 10 s on 4 vCPUs (AMD EPYC).", "r²SCAN single point, 8 runs (13 atoms): from 9 s (432 k-points) to 21 s (196 k-points, spin-polarised, light settings) on 4 vCPUs (AMD EPYC), summing to 1.9 min.", "r²SCAN single point, 3 runs (spin-polarised): from 8 s (26 atoms, 98 k-points, light settings) to 10 s (13 atoms, 432 k-points) on 16 vCPUs (AMD EPYC), summing to 27 s.", "r²SCAN relaxation, 2 runs (13 atoms, 6×6×6 k-mesh): 8 s (4 steps) and 16 s (spin-polarised, 5 steps) on 16 vCPUs (AMD EPYC).", "r²SCAN single point with band energies, 4 runs (13 atoms, 432 k-points, spin-polarised): from 11 s (bands at 18 k-points) to 25 s (bands at 417 k-points) on 16 vCPUs (AMD EPYC), summing to 66 s.", "Together these used 39 vCPU-minutes."]}}